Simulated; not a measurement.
{"formula": "Ni2RhPtGe2", "space_group": "P4mm", "property": "Bader charges", "method": {"name": "r²SCAN, with Bader's analysis of the density", "program": "our DFT code", "known_error": "In our tests on over 100 crystals, our DFT code's and VASP's mean charges of an element differed by 0.01 e in the median, and by about 0.3 e at most, in perchlorates, where our DFT code's match a calculation with all the electrons."}, "notes": ["Sites are numbered by element in the order of the structure's list, and are given only where an element's atoms differ by 0.05 e or more.", "A Bader charge is not an oxidation state: in a salt it's usually smaller, and in an alloy it also counts how the atoms share the space.", "Our own script averages the atoms' charges, and gives any maximum of the density on a bond between two like atoms of a non-metal or metalloid to those atoms.", "Electrons between the atoms, as in an electride, count as an atom's unless the density has a maximum there.", "The values leave out spin–orbit coupling."], "structure": {"cell": {"a": 3.583, "c": 6.188}, "sites": [["Ni", "2c", 0.5, 0, 0], ["Rh", "1a", 0, 0, 0.3577], ["Pt", "1b", 0.5, 0.5, 0.6439], ["Ge", "1a", 0, 0, 0.748], ["Ge", "1b", 0.5, 0.5, 0.2497]], "relaxed_in": "r²SCAN", "starting_structure": "a calculated one from the Open Quantum Materials Database"}, "values": {"mean_charges_e": {"Ni": -0.02, "Rh": -0.2, "Pt": -0.53, "Ge": 0.38}, "charges_of_unlike_sites_e": {"Ge1": 0.44, "Ge2": 0.33}, "mean_basin_volumes_Å3": {"Ni": 10.6, "Rh": 16.0, "Pt": 18.2, "Ge": 12.0}}, "ground_state": {"method": "r²SCAN", "program": "our DFT code", "energy_above_hull_meV_per_atom": 0, "magnetic_order": "none"}, "run_times": {"this_property": ["Our DFT code, r²SCAN single point with Bader charges (6 atoms, 1,152 k-points): 31 s on 4 vCPUs (AMD EPYC)."]}}